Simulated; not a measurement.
{"what": "Modifying a surface, as before an etch: O replaced by S, on bare wurtzite ZnO(10-10)", "coverage": "8 exchanges in the cell, which is 6.0 per nm², or 1 for each (1×1) cell of the unreconstructed face", "series": "The coverage changes, through 1, 2, 4, 6, 8 and 12 in the cell.", "method": "Plane-wave PAW DFT in our DFT code, with a smooth cutoff centred on 570 eV, a Γ-centred 2×2 mesh, a dipole correction, and Gaussian smearing of 0.02 eV, extrapolated to zero. Slabs and gases were relaxed in r²SCAN+rVV10. RPBE, rev-vdW-DF2 and HSE06 are single points on the r²SCAN+rVV10 structures and lattice, and of those only rev-vdW-DF2 has dispersion. The cell keeps the untreated lattice, so a modified layer can be strained. Energies have no zero-point, thermal or spin–orbit terms, and none is a barrier. Each slab's energy had a search for lower electronic states, spin-polarised ones included (a lighter one in HSE06). Each gas is the lowest of a few shapes, in each functional's own lowest spin, which needn't be the measured ground state.", "starting_surface": "Zn₆₄O₆₄, over 134.1 Å². The slab was cut from the bulk crystal, with 4 bilayers, of which the lowest 2 are held. Its back is bare and relaxed.", "search": "Basin hopping with short anneals, on the learned potentials PET-MAD-XS and PET-MAD-S (1.6), which have no spin, tried 17,030 structures, with the added atoms on the surface, in its bonds and beneath it. The lowest structures at a lower coverage (repeated at other sites) were also tried here, first on a learned potential. The surface's own atoms could move, but none was added or lost beyond the exchange, which fixes only the net composition. A structure didn't count if a molecule had come off, if two like added atoms had bonded, if one lay among the held atoms, or if it stood over 6 Å above the starting top. DFT calculated 16 of them and relaxed 11, with PET-MAD-S choosing the optimiser's steps. The lowest in this cell needn't be the real surface's form, nor one that it can reach.", "known_errors": "This surface's values haven't been checked against measurements. On elemental metals, r²SCAN+rVV10 overbound 14 measured adatoms by a mean 12% of their bonds (0.41 eV), and RPBE erred by 5%. Against nine measured enthalpies of reactions among main-group gases, the bare electronic energies were off by a mean 2% (0.16 eV) in r²SCAN+rVV10, 8% in RPBE, 5% in rev-vdW-DF2 and 2% in HSE06. Against four of tungsten's fluorides, which also lack spin–orbit coupling, r²SCAN+rVV10 overbound by a mean 7% (0.9 eV). Removal energies haven't been checked against measurements, and aren't etch rates. They can jump by several eV between coverages, with how well the hole heals. Of about 1,600 whose remaining atoms another calculation also reached, a fifth were over 10% lower with the rest in its lowest known form. RPBE's removal energies can be far below the others'. In one test each on Si, TiN and HfO₂, relaxing the slabs in RPBE at its own volume raised them by 1, 5 and 19% (up to 0.65 eV), which closed under a fifth of that difference. A second search, twice as hard and from another seed, ended over 0.05 eV a cell above or below the first in 3 of 78 plain overlayers, and in 33 of 76 rebuilt layers. Those 33 differed by a median 3% of the mean reaction energy (0.04 eV), and four by over 10%. On the same structures and one k-point, VASP differed from our DFT code by a mean 0.7% in both 173 reaction energies (0.01 eV) and 100 removal energies (0.03 eV).", "lowest_structure_in_r²SCAN+rVV10": "The added atoms lie on the surface, and break none of its back bonds. New bonds among the surface's own atoms: 2 Zn–O.", "reaction_energies_eV (negative is downhill)": [{"reaction": "O(surface) + H₂S(g) → S(surface) + H₂O(g)", "mean_from_the_starting_surface": {"r²SCAN+rVV10": -0.96, "RPBE": -0.84, "rev-vdW-DF2": -0.9, "HSE06": -0.97}, "methods_on_its_sign": "they agree", "mean_from_6_to_8_in_the_cell": {"r²SCAN+rVV10": -0.69, "RPBE": -0.56, "rev-vdW-DF2": -0.63, "HSE06": -0.68}}, {"reaction": "O(surface) + 1/2 S₂(g) → S(surface) + 1/2 O₂(g)", "mean_from_the_starting_surface": {"r²SCAN+rVV10": 0.71, "RPBE": 0.75, "rev-vdW-DF2": 0.75, "HSE06": 0.7}, "methods_on_its_sign": "they agree"}], "the_modified_layer": {"about": "All in r²SCAN+rVV10, as means over each group. For the surface's own atoms, two numbers are the values before and after the modification. Bonds are judged by distance. A back bond joins two of the starting surface's atoms, other than H and terminal groups, and counts as broken once it's 25% longer or another atom has gone into it. ICOHP (more negative for a stronger covalent bond, and not a bond energy) and the bond order ICOBI come from our DFT code's own, still provisional projection, and compare only between bonds of the same elements. Bader's charges are left out where their basins are in doubt. Löwdin's depend on the projection, and show only trends.", "added_atoms": [{"atoms": "6 S, bonded to 4 Zn", "height_over_those_Å": 0.9, "Bader_charge_e": -0.94, "Löwdin_charge_e": -1.01, "S–Zn": {"length_Å": 2.364, "range_Å": [2.23, 2.56], "ICOHP_eV": -1.9, "ICOBI": 0.31}}, {"atoms": "2 S, bonded to 3 Zn", "height_over_those_Å": 1.22, "Bader_charge_e": -0.9, "Löwdin_charge_e": -0.99, "S–Zn": {"length_Å": 2.253, "ICOHP_eV": -2.5, "ICOBI": 0.41}}], "lowest_and_highest_added_atom_over_the_starting_top_Å": [-0.5, 0.75], "mean_distance_to_the_nearest_like_added_atom_Å": {"S": 3.49}, "the_surface's_atoms": [{"atoms": "8 Zn, bonded to 1 S of the added atoms", "rise_Å": -0.01, "Bader_charge_e": [1.28, 1.18], "change_of_Löwdin_charge_e": -0.06, "back_bonds_an_atom": {"before": 3.8, "kept": 2.8, "lost_in_the_exchange": 1.0, "new": {"O": 0.2}}, "kept_back_bonds": {"to": "O", "length_Å": [1.957, 1.964], "ICOHP_eV": [-2.06, -1.94], "ICOBI": [0.256, 0.236]}}, {"atoms": "8 Zn, bonded to 2 S of the added atoms", "rise_Å": 0.27, "Bader_charge_e": [1.25, 1.1], "change_of_Löwdin_charge_e": -0.1, "back_bonds_an_atom": {"before": 3.2, "kept": 1.8, "lost_in_the_exchange": 1.5}, "kept_back_bonds": {"to": "O", "length_Å": [1.93, 1.956], "ICOHP_eV": [-2.16, -1.93], "ICOBI": [0.282, 0.245]}}, {"atoms": "2 Zn, bonded to 3 S of the added atoms", "rise_Å": 0.18, "Bader_charge_e": [1.29, 1.03], "change_of_Löwdin_charge_e": -0.15, "back_bonds_an_atom": {"before": 4.0, "kept": 1.0, "lost_in_the_exchange": 3.0}, "kept_back_bonds": {"to": "O", "length_Å": [2.05, 2.029], "ICOHP_eV": [-1.6, -1.76], "ICOBI": [0.201, 0.231]}}], "broken_back_bonds_in_the_cell": 0}, "levels_eV": {"about": "The edges are the highest filled and lowest empty levels on the mesh, from the vacuum over the top face. The whole slab's are often states of its untreated back. They are a thin slab's, which may be surface states, and aren't the bulk's ionisation energy or electron affinity.", "edges": {"r²SCAN+rVV10": {"before": {"whole_slab": [-5.91, -4.65]}, "after": {"whole_slab": [-6.06, -4.89]}}, "HSE06": {"before": {"whole_slab": [-6.7, -4.17]}, "after": {"whole_slab": [-6.51, -4.45]}}}, "rise_of_the_vacuum_level_over_the_held_atoms'_potential": {"r²SCAN+rVV10": 0.36, "RPBE": 0.37, "rev-vdW-DF2": 0.26, "HSE06": 0.39}}, "other_structures": {"others_that_r²SCAN+rVV10_relaxed_to_within_0.01_to_0.2_eV_a_cell": 2, "some_with_other_sites_or_bonds (which needn't be the next lowest)": [{"r²SCAN+rVV10_energy_above_this_one_eV_a_cell": 0.14, "added_atoms": "4 S bonded to 3 Zn; 4 S bonded to 4 Zn. Broken bonds of the surface's own: 0."}, {"r²SCAN+rVV10_energy_above_this_one_eV_a_cell": 0.29, "added_atoms": "6 S bonded to 4 Zn; 1 S bonded to 3 Zn; 1 S bonded to 4 Zn, with at least one of those over 0.6 Å above it. Broken bonds of the surface's own: 0. New ones: 2."}]}, "structure": {"about": "Relaxed in r²SCAN+rVV10, in Cartesian Å, and without its 64 deepest atoms.", "cell": [[12.903, 0.0, 0.0], [0.0, 10.392, 0.0], [0.0, 0.0, 29.0]], "added": ["S 11.67 3.98 12.07", "S 1.24 9.17 12.07", "S 8.14 4.28 12.06", "S 4.76 9.48 12.06", "S 8.11 10.15 12.03", "S 4.79 4.95 12.03", "S 3.00 1.93 10.81", "S 9.91 7.13 10.81"], "others": ["Zn 1.09 3.19 11.33", "Zn 11.82 8.38 11.33", "Zn 7.92 8.04 11.32", "Zn 4.98 2.85 11.31", "Zn 8.05 2.19 11.28", "Zn 4.85 7.39 11.28", "Zn 1.61 7.10 11.20", "Zn 11.29 1.90 11.20", "O 1.55 5.06 11.17", "O 11.35 10.25 11.17", "Zn 3.04 9.95 10.68", "Zn 9.87 4.75 10.68", "Zn 6.67 5.12 10.55", "Zn 6.23 10.32 10.55", "O 6.32 1.91 10.36", "O 6.58 7.10 10.36", "Zn 12.63 5.19 10.34", "Zn 0.27 10.39 10.34", "Zn 3.28 5.07 10.32", "Zn 9.62 10.26 10.32", "O 0.11 1.91 10.21", "O 12.80 7.10 10.21", "O 3.29 7.06 10.19", "O 9.61 1.87 10.19", "O 3.20 9.73 8.67", "O 9.70 4.54 8.67", "O 6.48 4.54 8.65", "O 6.43 9.74 8.65", "Zn 3.20 2.50 8.54", "Zn 9.70 7.70 8.54", "Zn 6.42 2.56 8.50", "Zn 6.48 7.76 8.50", "O 12.87 4.52 8.50", "O 0.03 9.72 8.50", "O 3.26 4.47 8.47", "O 9.64 9.67 8.47", "Zn 3.25 7.77 8.41", "Zn 9.66 2.57 8.41", "Zn 12.90 2.56 8.40", "Zn 0.01 7.76 8.40", "Zn 4.81 10.34 7.67", "Zn 8.09 5.14 7.67", "Zn 1.62 5.15 7.64", "Zn 11.28 10.34 7.64", "Zn 4.89 5.16 7.63", "Zn 8.01 10.36 7.63", "Zn 1.65 10.36 7.62", "Zn 11.25 5.17 7.62", "O 4.81 1.92 7.57", "O 8.09 7.12 7.57", "O 4.89 7.13 7.55", "O 8.01 1.94 7.55", "O 1.64 1.93 7.53", "O 11.27 7.12 7.53", "O 1.63 7.11 7.53", "O 11.27 1.92 7.53"]}, "run_times": ["r²SCAN+rVV10 relaxation of the starting surface in our DFT code, with other functionals' single points (128 atoms): 846 s on 16 vCPUs (AMD EPYC).", "r²SCAN+rVV10 relaxations of a gas in our DFT code, with other functionals' single points, 4 runs (2 to 3 atoms): 143 to 800 s each on 8 vCPUs (AMD EPYC).", "relaxations with the treatment undone, on the learned potential PET-MAD-S (1.6): 208 s on 16 vCPUs (Intel Xeon).", "HSE06 single points in our DFT code, from r²SCAN+rVV10's states, 2 runs (128 atoms): 44 to 46 s each on one H200.", "basin hopping on the learned potentials PET-MAD-XS and PET-MAD-S (1.6), 2 runs (128 atoms): 1,342 to 1,671 s each on 16 vCPUs (Intel Xeon).", "r²SCAN+rVV10 relaxations of a coverage's candidates in our DFT code, with other functionals' single points (128 atoms): 2,877 s on 16 vCPUs (AMD EPYC).", "relaxations with a learned potential, and not DFT, 2 runs (128 atoms): 1 s each on one shared H100."]}